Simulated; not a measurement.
{"formula": "Ag2GeTeS2", "space_group": "Imm2", "property": "piezoelectric response", "method": {"name": "r²SCAN+rVV10, from the Berry phases and stresses of strained cells, the Born charges and the vibrations at Γ, at 0 K, with the response to a field in r²SCAN", "program": "dft", "known_error": "In our tests of r²SCAN on three crystals like wurtzite, d₃₃ was 2 to 20% from the measured one, and a soft crystal's coefficients, or those whose electrons' and atoms' parts largely cancel, can be much further off."}, "notes": ["The coefficients are the independent ones of one domain, in Voigt's notation, with x along a and y in the plane of a and b. e is for a held strain, and d for a free crystal.", "The remaining notes are on the crystal's structure and ground state.", "The ground state's two gaps alone don't show whether spin–orbit coupling has inverted the bands.", "r²SCAN+rVV10 puts Cu's and Ag's filled d levels too high, so such a compound's gap is typically 0.6 to 1.1 eV too narrow, and can close."], "caution": "Some of these results are doubtful; see the notes after them.", "values": {"largest_longitudinal_e_C_per_m2": 0.4, "largest_longitudinal_d_pC_per_N": 9.1, "largest_shear_d_pC_per_N": 16.0, "size_of_hydrostatic_d_pC_per_N": 1.4, "largest_longitudinal_g_mV_m_per_N": 87.8, "largest_thickness_coupling_k2_percent": 1.9, "largest_shear_thickness_coupling_k2_percent": 4.9, "largest_clamped_film_e31f_C_per_m2": 0.34, "largest_harvesting_figure_GPa": 1.1, "e_C_per_m2": {"e15": -0.09, "e24": 0.32, "e31": -0.2, "e32": 0.32, "e33": 0.14}, "d_pC_per_N": {"d15": -6.2, "d24": 16.0, "d31": -7.6, "d32": 5.7, "d33": 3.3}, "elastic_constants_GPa": {"C11": 78.2, "C12": 40.2, "C13": 50.4, "C22": 80.6, "C23": 50.5, "C33": 69.9, "C44": 20.3, "C55": 14.9, "C66": 5.3}}, "structure": {"cell": {"a": 4.113, "b": 11.938, "c": 6.065}, "sites": [["Ag", "4d", 0, 0.3204, 0], ["Ge", "2a", 0, 0, 0.0779], ["Te", "2b", 0, 0.5, 0.3006], ["S", "4d", 0, 0.1577, 0.2643]], "relaxed_in": "r²SCAN+rVV10", "starting_structure": "a calculated one, made by putting other elements into a structure from the Materials Project or the Crystallography Open Database and relaxing it with the learned potential PET-OMat"}, "ground_state": {"method": "r²SCAN+rVV10", "program": "dft", "energy_above_hull_meV_per_atom": 37, "magnetic_order": "none"}, "notes_on_the_results": {"notes": ["The longitudinal e is largest in size along (x, y, z) = (0.00, 0.78, 0.62), at +0.40 C/m². Of that, −0.61 comes from the electrons with the atoms held, and +1.01 from the atoms' shifts.", "A plate's most nearly longitudinal thickness vibration has a coupling k² of up to 1.9%, with the plate's normal along (x, y, z) = (0.00, 0.77, 0.63). Along it, the static permittivity with the cell held is 11.1, and the stiffness against stretching is 84 GPa. A shear thickness vibration's k² is up to 4.9%, with the normal along b. Its motion is along (x, y, z) = (0.00, 0.00, 1.00), with an e of 0.32 C/m² in size and a stiffness at zero field of 20.3 GPa. The static permittivity along that normal is 11.3.", "In a film that its substrate holds in the plane, the transverse coefficient e₃₁,f, which is the charge on its faces for a stretch in the plane, is up to 0.34 C/m² in size, with the film's normal along (x, y, z) = (0.00, 0.79, 0.62). With that normal, e₃₁,f is −0.34 C/m² for a stretch along (x, y, z) = (1.00, 0.00, 0.00), against −0.32 for one across that. Of the −0.34, +0.58 comes from the electrons with the atoms held, and −0.92 from the atoms' shifts. The harvesting figure e₃₁,f²/ε is up to 1.1 GPa, with the normal along (x, y, z) = (0.00, 0.79, 0.62), where the film's relative permittivity is 11.4.", "In size, the largest longitudinal d is 9.1 pC/N, along (x, y, z) = (0.00, 0.78, 0.63). The largest voltage coefficient g of a plate with electrodes on its faces, which is d over the free crystal's permittivity, both along its normal, is 87.8 mV m/N, along (x, y, z) = (0.00, 0.77, 0.64). The largest shear coefficient of any cut is 16.0 pC/N in size, with the field along b, and the shear in a plane that contains the field. The hydrostatic coefficient, which is the polarisation that an equal pressure on all sides gives, is 1.4 pC/N in size. For a field along the polar axis, in whichever sense gives the larger result, the least of the three principal strain coefficients is −5.7 pC/N.", "Spin–orbit coupling may invert the bands, and these values, which leave it out, could then be far off."]}, "run_times": {"this_property": ["r²SCAN+rVV10 finite-difference Γ-point phonons with their ground state (6 atoms, 240 k-points): 54 s on 16 vCPUs (AMD EPYC).", "r²SCAN DFPT permittivity and Born charges with their ground state (6 atoms, 240 k-points, further k-points of its own for the field's response): 43 s on 16 vCPUs (AMD EPYC).", "r²SCAN+rVV10 single point with Berry-phase polarisation, 7 runs (6 atoms, 11×11×11 k-mesh): 38 to 56 s each on 16 vCPUs (AMD EPYC), summing to 5.7 min.", "Together these used 1.9 vCPU-hours."]}}